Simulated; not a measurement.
{"formula": "Au2Zn2Ga", "space_group": "Pmmn", "property": "relaxed structure and formation energy", "method": {"name": "r²SCAN", "program": "our DFT code", "known_error": "On alloys and other crystals with few anions or none in our tests, it missed measured formation enthalpies by 0.05 eV per atom and volumes by 1.5% on average. Its competing phases and elements may have used any of our builds. Put on one zero, their energies agreed within 0.13 meV per atom in nine of ten, but about one magnetic run in fifty ended in another state."}, "notes": ["A learned potential took the relaxation's first steps, and DFT finished it. No distortion of lower symmetry was looked for, except any that an order of spins or orbitals brings, so the crystal may be unstable against one.", "The values with spin–orbit coupling rest on a further run, with no atom moved. All the others leave it out. In our tests on six compounds, our DFT code and VASP differed by 0.01 eV per atom on average in the coupling's effect on the formation energy.", "The hull is built from a list of measured and predicted phases of these elements, in the same method. Most of those were relaxed by a learned potential and then loosely by DFT, which in a few left the potential's cell as it was.", "In our tests the cohesive energies of 22 transition metals missed by 0.4 eV per atom on average, and a compound carries its elements' errors in proportion.", "The states at the Fermi level are averaged over about 0.1 eV.", "A label such as Au1 counts that element's sites, in the structure's order.", "The formation energy is relative to fcc Au, hcp Zn and α-Ga.", "Our list of phases has no other structure of this formula, so none was compared."], "values": {"formation_energy_eV_per_atom": -0.179, "energy_above_hull_meV_per_atom": 40, "cohesive_energy_eV_per_atom": 2.7, "band_gap_eV": 0.0, "states_at_fermi_level_per_eV_per_atom": 0.29, "unenhanced_sommerfeld_coefficient_mJ_per_K2_per_mol_of_atoms": 0.69, "density_g_per_cm3": 11.26, "volume_Å3_per_atom": 17.53, "magnetic_order": "none", "formation_energy_with_spin_orbit_eV_per_atom": -0.193, "band_gap_with_spin_orbit_eV": 0.0, "states_at_fermi_level_with_spin_orbit_per_eV_per_atom": 0.3, "dimensions_of_bonding": 3, "is_polar": false, "nearest_neighbours_Å": {"Au–Zn": 2.6, "Au–Ga": 2.61}, "neighbours": {"Au1": "4 Ga (2 at 2.64 and 2 at 2.97 Å), 4 Zn (2 at 2.64 and 2 at 2.91 Å) and 4 Au at 3.13 Å", "Au2": "6 Zn (2 at 2.60, 2 at 2.61 and 2 at 2.63 Å) and 2 Ga at 2.61 Å", "Zn1": "6 Au (2 at 2.61, 2 at 2.64 and 2 at 2.91 Å), 1 Zn at 2.88 Å and 4 Ga at 3.09 Å", "Zn2": "4 Au (2 at 2.60 and 2 at 2.63 Å), 1 Ga at 2.84 Å and 5 Zn (1 at 2.88 and 4 at 3.09 Å)", "Ga": "6 Au (2 at 2.61, 2 at 2.64 and 2 at 2.97 Å) and 5 Zn (1 at 2.84 and 4 at 3.09 Å)"}, "lowest_mixture_of_other_formulas": [{"formula": "AuZn", "space_group": "P2_13", "share_of_atoms": 0.5, "formation_energy_eV_per_atom": -0.232, "structure_is_by_analogy": true}, {"formula": "AuGa2", "space_group": "Fm-3m", "share_of_atoms": 0.3, "formation_energy_eV_per_atom": -0.225, "structure_is_from": "the Materials Project"}, {"formula": "AuZn3", "space_group": "Pm-3n", "share_of_atoms": 0.2, "formation_energy_eV_per_atom": -0.18, "structure_is_from": "the Materials Project"}], "energy_above_that_mixture_meV_per_atom": 40}, "structure": {"origin_choice": 2, "cell": {"a": 4.342, "b": 4.406, "c": 9.161}, "sites": [["Au", "2a", 0.25, 0.25, 0.0268], ["Au", "2a", 0.25, 0.25, 0.657], ["Zn", "2b", 0.25, 0.75, 0.1853], ["Zn", "2b", 0.25, 0.75, 0.4998], ["Ga", "2b", 0.25, 0.75, 0.8097]], "relaxed_in": "r²SCAN", "before_relaxation": {"source": "a calculated one from the Alexandria database", "space_group": "Pmmn", "origin_choice": 2, "cell": {"a": 4.454, "b": 4.465, "c": 9.159}, "sites": [["Au", "2a", 0.25, 0.25, 0.0215], ["Au", "2a", 0.25, 0.25, 0.6578], ["Zn", "2b", 0.25, 0.75, 0.1846], ["Zn", "2b", 0.25, 0.75, 0.4977], ["Ga", "2b", 0.25, 0.75, 0.8127]]}}, "notes_on_the_results": {"notes": ["The AuZn in the mixture lies 10 meV per atom below a measured form, which is in space group Pm-3m (COD 1510322).", "No lower state came from starting with parallel spins."]}, "run_times": {"relaxation_and_ground_state": ["The learned potential PET-MAD, first guess at the structure, which DFT may not use (10 atoms): 13 s on 4 vCPUs (AMD EPYC).", "Our DFT code, r²SCAN single point, 5 runs (10 atoms): from 11 s (180 k-points, light settings) to 26 s (512 k-points) on 4 vCPUs (AMD EPYC), summing to 83 s.", "Our DFT code, r²SCAN relaxation, 2 runs (10 atoms): 13 s (216 k-points, 5 steps) and 17 s (512 k-points, 4 steps) on 16 vCPUs (AMD EPYC).", "Our DFT code, r²SCAN single point with band energies (10 atoms, 252 k-points, bands at 246 k-points): 11 s on 16 vCPUs (AMD EPYC).", "Our DFT code, r²SCAN single point with density of states (10 atoms, 120 k-points, 960-point k-mesh for the density of states): 12 s on 16 vCPUs (AMD EPYC).", "Our DFT code, r²SCAN+SOC single point with density of states (10 atoms, 120 k-points, 960-point k-mesh for the density of states): 37 s on 16 vCPUs (AMD EPYC).", "Together these used 30 vCPU-minutes."]}}